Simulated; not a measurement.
{"formula": "La3Ni2PtZn3", "space_group": "P-62m", "property": "orbital make-up of the electronic states", "method": {"name": "r²SCAN, with Löwdin's projections of the states", "program": "our DFT code", "known_error": "In our tests on 61 crystals, our DFT code and VASP agreed within 0.05 eV on a centre and 1 point on a share nine times in ten, but another choice of orbitals often changes a share by 10 to 60% of itself, and typically moves a centre by 0.1 eV, or by 0.3 for an early metal's d and 0.7 for a metal's p."}, "notes": ["Our DFT code projects the states on free atoms' orbitals, made orthogonal by Löwdin's method, and our own script averages over energy, so counts and shares are approximate.", "A shell's centre is the mean energy of the middle 80% of its filled states, over all its element's atoms, and its marks are the means around their 10% and 90% points. Its count includes its share of the bonds, so a formally empty shell has one too.", "In our tests against measurement (in arXiv:1505.05245 and arXiv:2007.11150), r²SCAN put the d states of Zn and Cd 1.6 to 3.2 eV too high.", "Energies are from the Fermi level, and states are counted down to −12 eV, or −17 for La 5d and Zn 3d. A shell may have gaps between its marks, so its centre is a mean and needn't be a level. Weight in a distant band can pull a mark far out, and the centre too.", "Densities of states are of both spins, and are converged to about 5%, except beside narrow peaks and in dips. Those at the Fermi level are averaged over about 0.1 eV, so beside a steep edge they take in its tail.", "The rest of the states lies in shells that aren't named, such as most elements' outer s, or in no orbital, as between the atoms. Most metals' empty p shells aren't projected on, so their neighbours' counts and shares take in part of that weight.", "The d shell of La is wide enough to take in part of the neighbours' states, so its weight in the filled states and at the Fermi level can be too high.", "The f shell of La is empty in the free atom, so its count is mixed in from other states, and its weight in the filled states and at the Fermi level depends much on the projection.", "These states are calculated without spin–orbit coupling, which would split Pt 5d."], "values": {"filled_shells": {"La 5d": {"electrons_per_atom": 2.6, "centre_eV": -2.21, "lower_mark_eV": -5.1, "upper_mark_eV": -0.3}, "La 4f": {"electrons_per_atom": 0.2, "centre_eV": -1.53, "lower_mark_eV": -3.7, "upper_mark_eV": -0.2}, "Ni 3d": {"electrons_per_atom": 8.9, "centre_eV": -1.79, "lower_mark_eV": -2.3, "upper_mark_eV": -1.2}, "Pt 5d": {"electrons_per_atom": 9.2, "centre_eV": -3.41, "lower_mark_eV": -5.2, "upper_mark_eV": -2.2}, "Zn 3d": {"electrons_per_atom": 10.0, "centre_eV": -7.24, "lower_mark_eV": -7.4, "upper_mark_eV": -7.0}}, "states_at_the_fermi_level_per_eV_per_atom": 0.71, "mean_states_per_eV_per_atom_in_ranges_from_the_fermi_level": {"−1.5 to 0 eV": 0.6, "−0.3 to 0 eV": 0.64, "0 to 0.3 eV": 0.65, "0 to 1.5 eV": 0.68}, "shares_at_the_fermi_level_percent": {"La 5d": 46, "Ni 3d": 11, "La 4f": 7, "Pt 5d": 3, "the rest": 33}, "states_at_the_fermi_level_per_eV_per_atom_of_its_element": {"La 5d": 0.99, "La 4f": 0.14, "Ni 3d": 0.34, "Pt 5d": 0.21, "Zn 3d": 0.009}}, "structure": {"cell": {"a": 7.319, "c": 3.963}, "sites": [["La", "3f", 0.4201, 0, 0], ["Ni", "2d", "1/3", "2/3", 0.5], ["Pt", "1a", 0, 0, 0], ["Zn", "3g", 0.7627, 0, 0.5]], "relaxed_in": "r²SCAN", "starting_structure": "a calculated one from the Open Quantum Materials Database"}, "ground_state": {"method": "r²SCAN", "program": "our DFT code", "energy_above_hull_meV_per_atom": 54, "magnetic_order": "none"}, "notes_on_the_results": {"notes": ["Within 1.5 eV of the Fermi level the density of states, per eV and atom and averaged over about 0.1 eV, is highest (1.22) at the lower end of that range. Within 1.5 eV of the Fermi level it is lowest (0.30) at −0.75 eV."]}, "run_times": {"this_property": ["Our DFT code, r²SCAN single point with density of states (9 atoms, 324 k-points, 2,057-point k-mesh for the density of states): 27 s on 16 vCPUs (AMD EPYC)."]}}